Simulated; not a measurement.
{"formula": "ZnP2O6", "space_group": "C2/c", "property": "Bader charges", "method": {"name": "r²SCAN, with Bader's analysis of the density", "program": "our DFT code", "known_error": "In our tests on over 100 crystals, our DFT code's and VASP's mean charges of an element differed by 0.01 e in the median, and by about 0.3 e at most, in perchlorates, where our DFT code's match a calculation with all the electrons."}, "notes": ["Sites are numbered by element in the order of the structure's list, and are given only where an element's atoms differ by 0.05 e or more.", "A Bader charge is not an oxidation state: in a salt it's usually smaller, and in an alloy it also counts how the atoms share the space.", "Our own script averages the atoms' charges, and gives any maximum of the density on a bond between two like atoms of a non-metal or metalloid to those atoms.", "The remaining notes are on the crystal's structure and ground state.", "The gap in r²SCAN is typically 20 to 30% too narrow, by our tests."], "caution": "The crystal's structure or ground state is in some doubt; see the notes after the results.", "structure": {"cell": {"a": 9.752, "b": 8.875, "c": 4.982, "beta": 108.44}, "sites": [["Zn", "4e", 0, 0.1171, 0.25], ["P", "8f", 0.2132, 0.4102, 0.2411], ["O", "8f", 0.1496, 0.2571, 0.1912], ["O", "8f", 0.125, 0.0733, 0.6577], ["O", "8f", 0.148, 0.494, 0.4585]], "relaxed_in": "r²SCAN", "starting_structure": "a calculated one from the Alexandria database"}, "values": {"mean_charges_e": {"Zn": 1.49, "P": 3.89, "O": -1.54}, "charges_of_unlike_sites_e": {"O1": -1.52, "O2": -1.51, "O3": -1.6}, "mean_basin_volumes_Å3": {"Zn": 8.7, "P": 2.8, "O": 14.5}}, "ground_state": {"method": "r²SCAN", "program": "our DFT code", "energy_above_hull_meV_per_atom": 0, "magnetic_order": "none"}, "notes_on_the_results": {"notes": ["The remaining notes are on the crystal's structure and ground state.", "The crystal's relaxation moved far from the starting structure."]}, "run_times": {"this_property": ["Our DFT code, r²SCAN single point with Bader charges (18 atoms, 196 k-points): 12 s on 16 vCPUs (AMD EPYC)."]}}